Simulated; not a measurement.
{"step": "BNB* → BN* + B*", "face": "Mo(110)", "about": "Part of a survey of atoms and small clusters of C, B, Si and P, some with N or O, which a precursor or co-reactant might leave in the thermal atomic layer deposition of Mo on itself. The slab was cut from the crystal at rev-vdW-DF2's lattice (a = 3.149 Å), and is 6.7 Å thick, with its lowest 50% of atoms held. In rev-vdW-DF2's tests of this slab with Cl, CO and an adatom, a finer k-mesh than the energies' moved an energy of adsorption by up to 0.03 eV (1.5%), a wider cell (where the site was the same) by 0.02 eV (0.8%), and more held layers by 0.02 eV (0.9%), where the percentages are of those energies' mean size. ", "method": "Plane-wave PAW DFT in our DFT code. rev-vdW-DF2 made the structures and vibrations, from starts that learned potentials proposed, and r²SCAN+rVV10, optB88-vdW and RPBE are single points on those structures. optB88-vdW is close kin to rev-vdW-DF2, so their agreement shows little, and RPBE has no dispersion, so it binds large fragments too weakly. A star marks what is adsorbed. Each fragment is alone in its cell on a clean face, where a film that grows is crowded and rough. Energies are electronic, with no zero-point energy unless they say so. The slab is Mo64, with its lowest 32 atoms held, in a cell of 1.12 nm² by 22.5 Å, with a dipole correction. Its k-mesh is 2×2 shifted for structures and 3×3 for energies, which are extrapolated from a Gaussian smearing of 0.2 eV. Each energy had a search for lower electronic states. rev-vdW-DF2's also tested for a magnet, and the other methods have spin only where it found one. Wavenumbers are with the slab held still, so by the reduced mass the stretch of a bond to one of its atoms is too low, by up to about half where that atom is much the lighter. Reactants and products are each at their lowest found, and apart, from runs that aren't among those timed here. Atoms count as bonded within 1.22 times the sum of their covalent radii plus 0.1 Å, and hollows of different stacking aren't told apart.", "search": "The learned potential PET-MAD began 18 scans and 40 guesses with the bonds half made, and refined the lowest, which it also tried at 24 other places. Another learned potential climbed from 32 copies of the lowest tops. DFT tried 1 of the lowest paths, and a lower one may exist. Moves between sites and conformers are taken to be faster than the step. One calculator jumped between all these structures, which is the likely cause of any warning on its trajectory's energy.", "known_errors": ["Against 15 barriers of small molecules on Ru, Rh, Ir and NiAl, derived from measurements (three are those of functionals that match molecular beams, one of them RPBE), the mean absolute error was 0.41 eV (46% of the mean size) in rev-vdW-DF2, 0.50 (55%) in r²SCAN+rVV10, 0.35 (39%) in optB88-vdW and 0.16 (18%) in RPBE. On average rev-vdW-DF2 put the 7 from the gas 0.56 eV (77%) too low, the 5 splittings on the surface 0.29 eV (31%) too low and the 3 recombinations 0.28 eV (22%) too high. In rev-vdW-DF2, 29 differences between them of over 0.2 eV (0.87 on average) were 58% off, and 86% had the right sign. So rev-vdW-DF2 missed our pass mark (0.2 eV and 25%, with differences under 50% off and 85% right in sign). RPBE met it. Trends between faces are barely tested. No measured case had a halogen, a precursor or a large ligand, or was on Mo or a silicide.", "No measured case had B, Si, P, a bare cluster or a C–C scission, and the error in an energy of formation grows with each atom.", "A random 162 steps were searched again on PET-MAD alone, about three times as hard and from another seed. In rev-vdW-DF2 its top was over 0.1 eV lower (about 14% of a typical barrier) in 24, and that much higher in 11. Only 10 of the lower ones were converged saddles that lead to the products, and those were at most 0.5 eV lower.", "As a test of the program alone, VASP made r²SCAN+rVV10 single points on the same structures for 1099 steps of smaller fragments without spin. Its barriers differed from our DFT code's by a mean 0.004 eV (0.6% of their mean size), and by at most 0.03."], "outcome": "The top is a saddle that was converged on DFT's forces, with a negative curvature along its mode. DFT relaxations from its two sides gave the structures before and after it. Those could stop at 0.05 eV/Å, so either may be a shelf and no true minimum.", "top_above_the_reactants_eV": {"rev-vdW-DF2": 1.14, "r²SCAN+rVV10": 1.2, "optB88-vdW": 1.19, "RPBE": 1.2, "range": "0.06 eV, 5% of their mean size (0.06 eV without RPBE)"}, "reaction_energy_eV": {"rev-vdW-DF2": 0.09, "r²SCAN+rVV10": 0.04, "optB88-vdW": 0.09, "RPBE": 0.09, "range": "0.05 eV, of values near zero (0.05 eV without RPBE)", "signs": "agree"}, "rates": {"about": "By transition-state theory, at kT/h over the highest in free energy of the top and the two sides, with no tunnelling, diffusion or count of equivalent paths. Where two fragments meet, a constant is per site, and is to be multiplied by both coverages. The adsorbate's atoms vibrate harmonically on a rigid slab, with imaginary modes and those under 50 cm⁻¹ raised to that, which understates the entropy of what is loosely bound.", "°C": [200, 300, 400], "forward": {"rev-vdW-DF2_zero_point_change_to_the_top_eV": -0.05, "rev-vdW-DF2_prefactor_over_the_top_at_300_°C_per_s": "3.9e+12", "log10_rate_constant_per_s": {"rev-vdW-DF2": [0.9, 3.0, 4.4], "r²SCAN+rVV10": [0.3, 2.5, 4.0], "optB88-vdW": [0.4, 2.6, 4.1], "RPBE": [0.3, 2.5, 4.0], "range": [0.6, 0.5, 0.4], "range_without_RPBE": [0.6, 0.5, 0.4]}}, "backward": {"rev-vdW-DF2_zero_point_change_to_the_top_eV": -0.03, "rev-vdW-DF2_prefactor_over_the_top_at_300_°C_per_s": "7.7e+12", "log10_rate_constant_per_s": {"rev-vdW-DF2": [1.9, 3.9, 5.3], "r²SCAN+rVV10": [0.8, 2.9, 4.5], "optB88-vdW": [1.5, 3.5, 5.0], "RPBE": [1.4, 3.4, 4.9], "range": [1.1, 1.0, 0.8], "range_without_RPBE": [1.1, 1.0, 0.8]}}}, "in_rev-vdW-DF2": {"apart": {"BNB*": "B to 3 Mo (×2); N to 2 Mo", "B*": "B to 4 Mo", "BN*": "B to 3 Mo; N to 3 Mo"}, "along_the_path": {"before": {"eV_against_the_top_on_the_structures_mesh": -1.16, "parting_N2–B3_Å": 1.38, "bonded": "B to 3 Mo (×2); N to 2 Mo"}, "top": {"eV_against_the_top_on_the_structures_mesh": 0.0, "parting_N2–B3_Å": 2.0, "bonded": "B to 3 Mo; N to 3 Mo; B to 4 Mo"}, "after": {"eV_against_the_top_on_the_structures_mesh": -0.41, "parting_N2–B3_Å": 2.72, "bonded": "B to 3 Mo; N to 3 Mo; B to 5 Mo"}}, "at_the_top": {"bonds_to_the_slab_Å": {"B1–Mo(s)": [2.19, 2.26, 2.27], "N2–Mo(s)": [2.1, 2.23, 2.32], "B3–Mo(s)": [2.12, 2.14, 2.37, 2.45]}, "own_bonds_Å": {"B1–N2": 1.4, "N2–B3": 2.0}, "bader_charge_e": -1.66, "bader_charges_e": {"B1": 0.41, "N2": -1.66, "B3": -0.4}, "work_function_eV": {"clean": 4.84, "with_it": 4.99}, "d_band_centre_of_the_bonded_atoms_when_clean_eV": -0.21, "largest_move_of_a_slab_atom_Å": 0.23, "wavenumbers_cm-1": "334i 311 350 405 444 472 504 520 1149", "structure_Å": "B1 0.00 0.00 1.52; N2 1.15 -0.79 1.44; B3 3.09 -0.34 1.20; Mo(s) -1.40 0.94 0.13; Mo(s) -0.48 -1.67 0.06; Mo(s) 1.45 0.95 0.08; Mo(s) 2.22 -1.89 0.02; Mo(s) 4.19 1.03 0.02; Mo(s) 4.89 -1.60 0.12"}}, "run_times": ["a search for a fragment's poses with the learned potential PET-MAD (67 atoms): 175 s on 16 vCPUs (AMD EPYC).", "a search for a step's saddles with the learned potential PET-MAD (67 atoms): 397 s on 16 vCPUs (Intel Xeon).", "rev-vdW-DF2 search for a saddle and its ends in our DFT code, with the learned potential PET-MAD choosing the steps (67 atoms): 438 s on 16 vCPUs (AMD EPYC).", "rev-vdW-DF2 relaxation of a slab in our DFT code (64 atoms): 29 s on 16 vCPUs (AMD EPYC).", "rev-vdW-DF2 single point on a slab in our DFT code, with a search for lower electronic states, 3 runs (64 to 67 atoms): 19 to 440 s each on 16 vCPUs (AMD EPYC).", "r²SCAN+rVV10 single point on a slab in our DFT code, with a search for lower electronic states, 2 runs (64 to 67 atoms): 123 to 485 s each on 16 vCPUs (AMD EPYC, Intel Xeon).", "optB88-vdW single point on a slab in our DFT code, with a search for lower electronic states, 2 runs (64 to 67 atoms): 37 to 51 s each on 16 vCPUs (AMD EPYC).", "RPBE single point on a slab in our DFT code, with a search for lower electronic states, 2 runs (64 to 67 atoms): 32 to 45 s each on 16 vCPUs (AMD EPYC).", "searches for saddles and their ends with a learned potential, and not DFT (67 atoms): 13 s on one shared H100.", "rev-vdW-DF2 force constants of an adsorbate by finite differences in our DFT code (67 atoms): 301 s on 16 vCPUs (AMD EPYC)."]}